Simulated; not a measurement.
{"formula": "Nb12Sn3Bi", "space_group": "Pmmm", "property": "optical response and colour of a metal", "method": {"name": "r²SCAN", "program": "dft", "known_error": "In our tests on 21 metals, its reflectance near 633 nm missed the measured one by 4 percentage points in the median, but by 19 to 28 in copper, TiN and AuAl₂, and in an earlier test by 38 in VN."}, "notes": ["The spectrum is that of independent particles, without local fields or spin–orbit coupling. The free electrons' damping isn't calculated, but taken as 0.1 eV. The transitions between bands are smeared by 0.1 eV, and their lifetimes, which would smooth peaks and dips, are left out.", "A reflectance is a flat surface's at normal incidence, and the colour is that of its mirror reflection in daylight. They and ε are means over polarisations. The film is free-standing and has that mean ε, and the sunlight is AM1.5G. The sphere is far smaller than the wavelength, and a value for a range is a mean over photon energy.", "The lowest plasmon is taken as the first energy at which ε₁ rises through zero with an ε₂ under 2, or under 5 if that zero is sharp. The strongest peak of energy loss can lie far higher. Over 8 eV ε₁ often grazes zero, so the plasmon can be many eV wide, and another zero could have counted. Its energy hasn't been tested against measurement."], "values": {"unscreened_plasma_energy_of_free_electrons_eV": 2.86, "least_unscreened_plasma_energy_over_polarisations_eV": 2.8, "polarisation_of_plasmon_and_onset": "none, as they are those of the mean ε", "lowest_plasmon_eV": 19.16, "interband_onset_eV": null, "reflectance_percent": {"450 nm": 54, "550 nm": 55, "633 nm": 57, "650 nm": 57}, "permittivity_at_633_nm": {"ε1": 2.0, "ε2": 27}, "interband_ε2": {"0.5 eV": 77, "0.75 eV": 51, "1 eV": 36, "1.25 eV": 38, "1.5 eV": 35, "2 eV": 26, "3 eV": 21, "5 eV": 8.9}, "colour_CIELAB": {"L*": 79, "a*": 1, "b*": 1, "C*": 1}, "sunlight_absorbed_by_an_opaque_piece_percent": 40, "daylight_through_a_10_nm_film_percent": 18, "width_of_hyperbolic_range_eV": 0.0, "absorption_of_a_small_sphere_in_water_um2_per_um3": {"400 to 700 nm": 11, "700 to 1350 nm": 4.0}, "mean_interband_ε2_from_800_to_2500_nm": 44}, "structure": {"cell": {"a": 5.344, "b": 5.299, "c": 10.621}, "sites": [["Nb", "2m", 0, 0.2561, 0], ["Nb", "2n", 0, 0.2471, 0.5], ["Nb", "2s", 0.5, 0, 0.1265], ["Nb", "2s", 0.5, 0, 0.3713], ["Nb", "4x", 0.2491, 0.5, 0.2466], ["Sn", "1f", 0.5, 0.5, 0], ["Sn", "2q", 0, 0, 0.2496], ["Bi", "1h", 0.5, 0.5, 0.5]], "relaxed_in": "r²SCAN", "starting_structure": "a guess, made by putting other elements into another crystal's structure, and relaxing or resizing it with learned potentials"}, "ground_state": {"method": "r²SCAN", "program": "dft", "energy_above_hull_meV_per_atom": 0, "magnetic_order": "none"}, "notes_on_the_results": {"notes": ["The free electrons' plasma energy is 2.86 eV (2.8 along a, 2.9 along b and 2.9 along c). The mean ε₁ first rises through zero at 0.94 eV, but with an ε₂ of 38 that is too damped to count as a plasmon. The lowest zero that is sharp, or has little loss, is the plasmon at 19.16 eV.", "The mean ε₂ of the transitions between bands is already over 1 at 0.3 eV, the lowest energy that is looked at, so no onset is given. A clear window, in which it stays under 1 just above the plasmon, is looked for only where the plasmon lies under 5 eV.", "At 633 nm, depending on the polarisation, it reflects 56% along a, 58% along b and 58% along c, a contrast of 2 points.", "The absorption of a small sphere of it in water has no strong, clear peak between 0.5 and 5 eV, but rises to 59 μm² per μm³ by 5 eV. The sphere's plasmon needs ε₁ near −3.5 and a small ε₂.", "From 1.41 eV to 1.51 eV, ε₁ is negative for one polarisation and positive for another, and that is the widest of several such stretches. But to count as hyperbolic it has to be larger in size than ε₂ in both, and no such range is 0.05 eV wide. Within that stretch it comes nearest at 1.44 eV, where ε is −0.46 + 35i along a, 7.2 + 36i along b and 5.5 + 37i along c."]}, "run_times": {"this_property": ["r²SCAN single point with independent-particle optics (16 atoms, 196 k-points, 98-point k-mesh for the optics, 256 bands, k·p interpolation between the k-points): 8.8 min on 4 vCPUs (Intel Xeon)."]}}